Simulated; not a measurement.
{"formula": "Tb3CuSnSe7", "space_group": "P6_3", "property": "refractive index and optical absorption", "method": {"name": "r²SCAN by independent particles, moved to HSE06's gap, without excitons, local fields, phonons or spin–orbit coupling", "program": "our DFT code", "known_error": "We have no test with 4f electrons held in the core, and in our tests on 54 other crystals with direct gaps over 1.2 eV, it missed the refractive index measured below the gap by 3% on average."}, "notes": ["The 4f electrons of Tb are held in the core, so every transition from or to them is missing, and the real crystal can absorb light below these onsets.", "The onsets share the error of HSE06's gap. In our tests on 80 compounds of Cu or Ag, HSE06 missed the measured gap by 0.35 eV on average, and was usually too narrow.", "Coordinates of k are in the reciprocal axes of the conventional cell.", "The remaining notes are on the crystal's structure and ground state.", "Tb is calculated as trivalent, with its 4f electrons held in the core, so their moment and levels are left out. Its PAW file is pslibrary's, regenerated with an added f projector that was set by agreement with VASP.", "r²SCAN puts Cu's and Ag's filled d levels too high, so such a compound's gap is typically 0.6 to 1.1 eV too narrow, and can close.", "The ground state's values with spin–orbit coupling are our DFT code's without it, plus the changes that VASP finds in r²SCAN, since our DFT code can't add it with our PAW files that hold 4f electrons in the core."], "caution": "Some of these results are doubtful; see the notes after them.", "structure": {"cell": {"a": 10.215, "c": 6.502}, "sites": [["Tb", "6c", 0.1535, 0.3583, 0], ["Cu", "2a", 0, 0, 0.3976], ["Sn", "2b", "1/3", "2/3", 0.5716], ["Se", "2b", "1/3", "2/3", 0.1836], ["Se", "6c", 0.08, 0.559, 0.7509], ["Se", "6c", 0.1172, 0.2628, 0.4241]], "relaxed_in": "r²SCAN", "starting_structure": "a calculated one from the Materials Project"}, "values": {"refractive_index_at_long_wavelengths": 2.82, "electronic_permittivity": 7.97, "refractive_index_at_589_nm": 3.2, "refractive_index_at_589_nm_by_polarisation": {"across c": 3.23, "along c": 3.14}, "birefringence_at_long_wavelengths": 0.009, "birefringence_at_589_nm": 0.087, "abbe_number": null, "onset_of_direct_absorption_at_1_per_μm_eV": 2.2, "onset_above_band_gap_eV": 0.26, "onset_of_direct_absorption_at_10_per_μm_eV": 2.73, "direct_absorption_at_589_nm_per_μm": 0.2, "efficiency_of_an_ideal_solar_cell_0.5_μm_thick_by_direct_absorption_percent": 16.5}, "ground_state": {"method": "r²SCAN", "program": "our DFT code", "energy_above_hull_meV_per_atom": 17, "magnetic_order_without_4f_moments": "none"}, "notes_on_the_results": {"notes": ["Every transition is moved up by 0.56 eV, which makes the least direct gap 1.94 eV, as in HSE06. That is also its band gap, to within 0.02 eV.", "The transition across r²SCAN's least direct gap, at a point near k = (0, 0, 0.36), is forbidden or nearly so: its Kane energy 2|p|²/m is under 0.01 eV. The first transition at that point whose mean Kane energy is 1 eV or more lies 1.50 eV higher.", "Some polarisation reaches 1 per μm at 2.16 eV, and at 2.44 eV all of them do, a spread of 0.28 eV. By axis, it is first reached at 2.16 eV across c and 2.44 eV along c.", "Up to 9 eV, the mean ε₂, smoothed by 0.1 eV, has peaks of 11 at 4.2 eV and 11 at 5.7 eV.", "Light of 589 nm lies above the direct gap, so the index there is the real part of a complex one, which we haven't tested and which can change fast with the wavelength. The mean index rises by 0.2429 from 656 to 486 nm, for an Abbe number of 9.1, which doesn't count, since the crystal absorbs at or near those wavelengths.", "Sunlight (AM1.5G) offers 16.1 mA/cm² above the band gap of 1.93 eV, of which a film 500 nm thick on a mirror, with no reflection at its front, absorbs 11.1. With only the radiative loss of a perfect absorber with that gap, a film's efficiency would be 16.5%.", "Spin–orbit coupling, which is left out, narrows the least direct gap by an estimated 0.07 eV, and may move the onsets by as much."]}, "run_times": {"this_property": ["Our DFT code, HSE06 single point with band energies (24 atoms, 36 k-points, bands at 4 k-points): 11 min on 32 vCPUs (Intel Xeon).", "Our DFT code, r²SCAN single point with independent-particle optics (24 atoms, 45 k-points, 316 bands, k·p interpolation between the k-points): 4.0 min on 4 vCPUs (AMD EPYC).", "Our DFT code, r²SCAN single point with independent-particle optics (24 atoms, 45 k-points, 1 k-point for the optics, 66 empty bands): 94 s on 4 vCPUs (AMD EPYC).", "Together these used 6.0 vCPU-hours."]}}